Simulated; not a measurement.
{"formula": "Pt6CuGa", "space_group": "Fm-3m", "property": "electron–phonon coupling and superconductivity", "method": {"name": "Harmonic phonons and their coupling to the electrons by linear response in PBEsol, with spin–orbit coupling, and then the isotropic Eliashberg equations, with an assumed μ* of 0.13, the conventional value (arXiv:cond-mat/9604124), which we take at the phonons' root mean square energy", "program": "dft", "known_error": "In our tests on 11 heavy superconductors it gave 0.4 to 3.4 times the measured transition temperatures, and typically 0.8 times."}, "notes": ["The mesh of phonons stands for a supercell 13 Å wide. The electrons' smearing of 0.4 eV, with which the phonons were calculated, can hide a weak charge-density wave. For the sums over the Fermi surface, the phonons and their coupling were interpolated onto a much denser mesh.", "Our own script gets the gap at 0 K, which is Δ and not 2Δ, from the isotropic transition by Mitrović's fit, the coherence length from that gap, and the penetration depth from λ and the plasma energy, as means over directions for a crystal without defects.", "It's in PBEsol since we don't run r²SCAN's linear response with spin–orbit coupling."], "caution": "Some of these results are doubtful; see the notes after them.", "structure": {"cell": {"a": 7.777}, "sites": [["Pt", "24d", 0, 0.25, 0.25], ["Cu", "4a", 0, 0, 0], ["Ga", "4b", 0.5, 0.5, 0.5]], "relaxed_in": "r²SCAN", "starting_structure": "a calculated one, made by putting other elements into a structure from the Materials Project or the Crystallography Open Database and relaxing it with the learned potential PET-OMat"}, "values": {"electron_phonon_coupling_lambda": 0.62, "lambda_by_the_element_that_moves": {"Pt": 0.53, "Cu": 0.04, "Ga": 0.05}, "three_lowest_branches_share_of_lambda_percent": 26, "most_strongly_coupled_share_of_the_zone_that_gives_half_of_lambda_percent": 45, "superconducting_temperature_K": 2.0, "superconducting_temperature_at_other_mu_star_K": {"0.10": 2.9, "0.16": 1.3}, "superconducting_temperature_anisotropic_K": 2.5, "superconducting_temperature_by_mcmillans_formula_K": 2.3, "superconducting_temperature_by_allen_and_dynes_formula_K": 2.3, "superconducting_gap_meV": 0.31, "gap_spread_percent": 39, "london_penetration_depth_nm": 61, "coherence_length_nm": 120, "sommerfeld_coefficient_with_phonon_enhancement_mJ_per_K2_per_mol_of_formula_units": 35, "states_of_both_spins_at_fermi_level_per_eV_per_atom": 1.14, "plasma_energy_eV": 4.1, "root_mean_square_fermi_speed_1e6_m_per_s": 0.29, "coupling_weighted_logarithmic_mean_phonon_energy_meV": 11, "coupling_weighted_root_mean_square_phonon_energy_meV": 13, "lambda_times_mean_square_phonon_energy_meV2": 100, "phonon_energy_below_which_half_of_lambda_lies_meV": 12, "highest_phonon_energy_meV": 27}, "ground_state": {"method": "r²SCAN", "program": "dft", "energy_above_hull_meV_per_atom": 35, "magnetic_order": "none"}, "notes_on_the_results": {"notes": ["The values aren't for the structure given, but for the one to which it relaxes again in PBEsol without spin–orbit coupling, where its volume is 1.5% smaller.", "The density of states is averaged over much less than 0.1 eV, and a mean over that range differs from it.", "The anisotropic transition temperature is from equations that let the gap vary over the Fermi surface, and follow the density of states away from the Fermi level. At a quarter of that temperature, the middle 90% of the states at the Fermi level have gaps of 0.31 to 0.45 meV, a spread of 39% of their mean.", "With an eighth of the points on the mesh for the Fermi surface, λ comes out within 1%, and the transition within 0.1 K. The full mesh's density of states is within 3% of the converged one. The phonons' own mesh wasn't refined. At q = (0.5, 0.5, 0.5) in the reciprocal axes of the cell that is given, where a distortion would double the primitive cell, the phonons are merely interpolated, so an instability there could be missed.", "The Fermi level lies on a narrow peak, where the density of states is 31% above its mean over about 0.2 eV either way. The smeared phonons don't feel that peak, and scattering would wash it out, so λ may be too high. Spin fluctuations are left out, and if they are strong here they would lower the transition, or remove it."]}, "run_times": {"this_property": ["PBEsol single point, 2 runs (8 atoms): 5 s (5×5×5 k-mesh) and 9 s (9×9×9 k-mesh) on 4 vCPUs (Intel Xeon).", "PBEsol relaxation (8 atoms, 7×7×7 k-mesh, 4 steps): 7 s on 4 vCPUs (Intel Xeon).", "PBEsol+SOC DFPT electron–phonon coupling with its ground state, Boltzmann resistivity and Eliashberg equations (8 atoms, 128 k-points, 16-point q-mesh, 3,456-point fine k- and q-mesh): 44 min on 60 vCPUs (AMD EPYC).", "Together these used 44 vCPU-hours."]}}